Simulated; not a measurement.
{"formula": "Pd6PtZn", "space_group": "P4/mmm", "property": "plasma frequency and Fermi velocity", "method": {"name": "r²SCAN", "program": "The DFT code and BoltzTraP2 26.3.1", "known_error": "In our tests on 28 metals, its plasma frequencies missed the measured ones by 13% in the median and were mostly too high, most of all in the magnets Fe and FeSn, at 1.7 and 2.6 times the measured."}, "notes": ["BoltzTraP2 interpolated the bands from 7623 irreducible k-points. The sums over the Fermi surface are at 300 K, without spin–orbit coupling. The plasma frequency is Drude's, unscreened. All electrons are taken to have one mean free path λ, which isn't calculated. Correlations that make electrons heavier are left out.", "These are the figures of the magnetic order that is given, and can change much with that order."], "caution": "The crystal's structure or ground state is in some doubt; see the notes after the results.", "structure": {"cell": {"a": 5.496, "c": 3.913}, "sites": [["Pd", "2e", 0, 0.5, 0.5], ["Pd", "4j", 0.2525, 0.2525, 0], ["Pt", "1b", 0, 0, 0.5], ["Zn", "1d", 0.5, 0.5, 0.5]], "relaxed_in": "r²SCAN", "starting_structure": "a calculated one from the Alexandria database"}, "values": {"plasma_frequency_eV": 4.98, "rms_fermi_velocity_1e5_m_per_s": 3.21, "resistivity_times_mean_free_path_1e-16_ohm_m2": 8.09, "lowest_plasma_frequency_eV": 4.95, "highest_plasma_frequency_eV": 4.99, "resistivity_times_mean_free_path_along_best_axis_1e-16_ohm_m2": 7.97, "resistivity_times_mean_free_path_along_worst_axis_1e-16_ohm_m2": 8.16, "spin_polarisation_of_current_percent": 7}, "ground_state": {"method": "r²SCAN", "program": "dft", "energy_above_hull_meV_per_atom": 22, "magnetic_order": "ferromagnetic", "kind_of_order_is_decided_in_this_method": false}, "notes_on_the_results": {"notes": ["The plasma frequency is 4.99 eV in the ab plane and 4.95 along c, with a root mean square of 4.98.", "The resistivity times λ is 8.16 × 10⁻¹⁶ Ω m² in the ab plane and 7.97 along c, with a harmonic mean of 8.09.", "The mean plasma frequency is 3.64 eV for the majority spin and 3.40 eV for the minority spin, which add in squares. In these sums the two spins have 0.39 and 0.96 states per eV and atom, with root-mean-square velocities of 4.37 and 2.60 × 10⁵ m/s. With one relaxation time, the current's spin polarisation is 7%, in favour of the majority spin.", "The remaining notes are on the crystal's structure and ground state.", "The crystal lies 22 meV per atom above another structure of this formula, one built by analogy with a form of Pd₆PtCu, in space group Fm-3m.", "The magnetic order is undecided, since the lowest states are too close to rank with confidence. DFT often gives a metal weak moments that the real one lacks, so this one's may not be real.", "The moments vanish in a run with spin–orbit coupling, so the magnetic order that is given may exist only without it."]}, "run_times": {"this_property": ["r²SCAN single point with band energies, 32 runs (8 atoms, 784 k-points, spin-polarised): from 12 s (bands at 70 k-points) to 2.0 min (bands at 320 k-points) on 16 vCPUs, summing to 15 min.", "BoltzTraP2, band interpolation and Boltzmann transport, 5 runs (8 atoms): from 22 s (22 bands, 70 irreducible k-points) to 79 s (23 bands, 2,795 irreducible k-points) on 4 vCPUs (Intel Xeon), summing to 3.0 min.", "BoltzTraP2, band interpolation and Boltzmann transport (8 atoms, 22 bands, 7,623 irreducible k-points): 4.9 min on 32 vCPUs (Intel Xeon).", "Together these used 6.8 vCPU-hours."]}}